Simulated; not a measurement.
{"reaction": "[Zr(OH)₄(H₂O)₂] + CH₂O₂ ⇌ [Zr(CHO₂)(OH)₃(H₂O)₂] + H₂O", "what": "Exchange of hydroxide, oxide or water for CH₂O₂, to give Zr(IV) with 1 × formate, at a net charge of 0", "ligand": {"name": "formate", "as_a_neutral_molecule": "CH₂O₂", "SMILES_without_its_movable_protons,_and_with_its_donors_numbered": "[O-:1]C=[O:2]"}, "about": "An equilibrium in water at 25 °C and infinite dilution, of the sort that decides what wet etches, cleans and polishes dissolve and keep in solution. A complex here has one central atom, and is given in its lowest form found, with whatever number of bound waters that has. Ions and ligands are crossed to fill series, so many of these species would really precipitate, polymerise or react further, or form too slowly to be seen, and none of that is considered.", "series": ["Exchange of hydroxide, oxide or water for CH₂O₂, to give M(IV) with 1 × formate, at a net charge of 0", "Exchange of hydroxide, oxide or water for L, with a charge of 0, to give Zr(IV) with 1 × L, at a net charge of 0", "Exchange of hydroxide, oxide or water for CH₂O₂, to give Zr(IV) with n × formate, at a net charge of 0", "Exchange of hydroxide, oxide or water for CH₂O₂, to give Zr(IV) with 1 × formate, at a net charge of q"], "method": {"solvent": "There are two models of the water, both inside a continuum. The fuller one gives each solute 12 explicit outer waters, beyond any that are bound to its centre. The other has no outer waters. The continuum has no hydrogen bonds, and hydrates small or highly charged ions too weakly, so without outer waters a reaction that neutralises charge is often too favourable by many powers of ten.", "structures": "The learned potential OrbMol-v2, with a cheap continuum and corrections from DFT, searched the number of bound waters, the donors, the protons' places, the shape and the conformation. The lowest forms were then relaxed in B3LYP-D4 by PySCF, in C-PCM water with SMD's radii, with def2-SVP on H to F, def2-TZVP on heavier atoms (less the main groups' f functions), and diffuse functions on N, chalcogens and halogens. They were ranked by their free energy in ωB97M-V, the main method, less 8 kJ/mol for each bound water, which is our estimate of its gain from outer waters. The lowest was given outer waters, as were any close second and any likely form with one or two more bound waters, which may last only among outer ones. The lowest of those was then taken, by that method and the potential's vibrations, or by DFT's own where those were in doubt. It's used in every method. The model with no outer waters uses the form from which that cluster was begun, which needn't be its own lowest. Except under its clusters, a species is described below as it is with no outer waters.", "outer_waters": "The learned potential searched about 250 arrangements of the outer waters on that form, and B3LYP-D4 relaxed the whole of the likeliest cluster in which the solute keeps its protons and ligands. Its vibrations are from one-sided differences of DFT's forces, less the potential's estimate of their anharmonic error. A solute X has the chemical potential of X(H₂O)₁₂, less that of (H₂O)₁₂ at a twelfth of the liquid's concentration. One minimum so stands for the liquid's many arrangements. Bound waters may come off as it relaxes, which leaves more than 12 outer ones, and those further ones are subtracted at water's own chemical potential. The solute's conformation isn't searched again among the waters, so it may keep an inner hydrogen bond that they would really open. A free ligand, or an ion with only water's ligands, usually has the mean of two or three independent searches. Any CCSD(T) value with outer waters is ωB97M-V's, plus what CCSD(T) changes in the reaction without them, in which each proton is for this counted as H₃O⁺ less H₂O. There is none if a species has another form among the waters.", "free_energies": "All methods share the terms for nuclear motion: a rigid rotor with B3LYP-D4's unscaled harmonic vibrations, from differences of its forces, with Grimme's free-rotor entropy for modes under about 100 cm⁻¹. Small imaginary wavenumbers, which waters' nearly free turns often give, count as real. The terms include the spin's multiplicity and the symmetry number, which for a complex and its clusters is that of its donors on the nearest ideal polyhedron, halved if it's chiral and its ligand isn't. A linear complex has the whole molecule's, if that is larger. Other forms, conformers and orbital degeneracy aren't counted. Solutes are at 1 mol/L, and water is the pure liquid.", "stand_ins": "So it searched again, with a closed-shell element standing in for the centre, for the outer waters of [Zr(OH)₄(H₂O)₂], and for the outer waters of [Zr(CHO₂)(OH)₃(H₂O)₂]. DFT relaxed both results with the real element, and the second was taken if it was clearly lower or a new form.", "energies": "Final energies are single points by PySCF, in the def2-TZVPD basis with density fitting, in SMD's continuum of water at 25 °C, with SMD18's radii for Br and I and at least 2 Å for each metal. Elements past Kr have def2's scalar-relativistic core potentials, and there is no other relativity, no spin–orbit coupling and no counterpoise correction. The second continuum is C-PCM, with 1.2 times the van der Waals radii (1.32 Å for H, and at least 2.4 Å for metals) and no surface tensions. The values in a vacuum are on the same structures. There most ions with two or more negative charges don't bind their last electrons, which only the basis holds in. CCSD(T) is a composite estimate of its basis limit in a vacuum, with ωB97M-V's solvation energy added: Hartree–Fock in quadruple zeta, MP2's correlation extrapolated from triple and quadruple zeta (both by PySCF), and Psi4's DLPNO-CCSD(T) less its local MP2 in triple zeta, with its normal cut-offs, but for a tight one on pairs and looser ones on triples. The bases are jun-cc-pV(n+d)Z for H, B to F and Al to Cl, cc-pwCVnZ for the d block, and aug-cc-pwCVnZ less its highest diffuse shell for the heavier p block, with core potentials from Cu on. The d block's outer cores and the heavier p block's d shells are correlated, and other cores are frozen. On 14 small reactions of ours, the local approximation was 0.014 eV (0.6% of their mean size) from canonical CCSD(T) on average, and at most 0.04 eV (3%), and bound every complex a little too weakly. ", "water": "With outer waters, a water molecule's chemical potential is the step from (H₂O)₁₂ to (H₂O)₁₃, by the means of about 16 searches of each. Without them, it's that of one molecule in the continuum, at 55.34 mol/L.", "properties": "Charges, spins and Wiberg's bond orders are of ωB97M-V's orbitals in SMD, in intrinsic atomic orbitals that are built on the free atoms' Hartree–Fock orbitals. The frontier levels are that calculation's too, where the lowest empty one is often a diffuse state, and the dipole is about the centre of mass.", "tests": "Of 464 species that were searched again with twice the starts, 13 came out over 14 kJ/mol lower with outer waters, which is 2.5 powers of ten in a constant, and 13 as much higher. The largest fall was 25 kJ/mol. Of 925 searches of outer waters on ions that had several, 1 ended over 25 kJ/mol above their middle one, or the lower of two. Such a stray is left out, but wouldn't be noticed in a complex with a ligand, which nearly always has only one. In 189 reactions with no outer waters, ωB97M-V/def2-QZVPPD was 2.9 kJ/mol from the main method on average (4.2% of their free energies' mean size). In 189 reactions with no outer waters, ωB97M-V by Psi4 was 0.9 kJ/mol from the main method on average (1.3% of their free energies' mean size).", "runs": "The runs below include those on rival forms, whose warnings needn't apply to the forms that are used."}, "results": [{"model": "with 12 outer waters", "equation": "[Zr(OH)₄(H₂O)₂] + CH₂O₂ ⇌ [Zr(CHO₂)(OH)₃(H₂O)₂] + H₂O", "known_error": "We found too few measured constants of this sort to check it. As a rough guide, this is the check of our binding constants. Against 553 binding constants that were measured, or follow from measured constants, ωB97M-V's values with 12 outer waters were 2.5 powers of ten off on average (50% of their mean size), with a mean error of +1.8.", "scatter": "Independent searches of one solute's outer waters scatter by about 6 kJ/mol, which here is a standard deviation of about 1.3 in the value.", "log₁₀ K of exchange": {"ωB97M-V": 4.9, "PBE0-D3(BJ)": 5.3, "r²SCAN-D4": 4.3, "CCSD(T)": 4.7}, "agreement": "The 4 methods agree in sign, and span 1.0, or 20% of ωB97M-V's value. They share the structures and the model of the water, whose errors aren't in that spread."}, {"model": "with no outer waters", "equation": "[Zr(OH)₄(H₂O)₂] + CH₂O₂ ⇌ [Zr(CHO₂)(OH)₃(H₂O)₂] + H₂O", "known_error": "We found too few measured constants of this sort to check it. As a rough guide, this is the check of our binding constants. Against 553 binding constants that were measured, or follow from measured constants, ωB97M-V's values with no outer waters were 9.3 powers of ten off on average (185% of their mean size), with a mean error of +9.3.", "log₁₀ K of exchange": {"ωB97M-V": 5.9, "PBE0-D3(BJ)": 6.6, "r²SCAN-D4": 6.5, "LC-ωPBE-D3(BJ)": 6.3, "CCSD(T)": 5.7}, "agreement": "The 5 methods agree in sign, and span 0.9, or 15% of ωB97M-V's value. They share the structures and the model of the water, whose errors aren't in that spread.", "in_another_continuum": {"ωB97M-V in C-PCM": 5.7}}], "free_energy's_parts_kJ_per_mol": {"ωB97M-V energy in a vacuum": -78.2, "ωB97M-V SMD solvation": 24.2, "B3LYP-D4 nuclear motion, with spin and symmetry": 20.1, "total with no outer waters": -33.9, "ωB97M-V change to the model with outer waters": 5.9, "total with 12 outer waters": -28.0}, "species": [{"species": "[Zr(OH)₄(H₂O)₂]", "spin": "singlet", "coordination_number": 6, "shape": "distorted octahedral", "opposite_each_other": ["H₂O and OH", "H₂O and OH", "OH and OH"], "bonds_to_the_centre": [{"donor": "OH", "B3LYP-D4_lengths_Å": [2.015, 2.015, 2.033, 2.061], "ωB97M-V_bond_orders": [0.83, 0.83, 0.79, 0.7]}, {"donor": "H₂O", "B3LYP-D4_lengths_Å": [2.362, 2.386], "ωB97M-V_bond_orders": [0.27, 0.25]}], "ωB97M-V_charges_e": {"Zr": 1.71, "H₂O, on average": 0.15, "OH, on average": -0.51}, "most_positive_proton": {"on": "O", "ωB97M-V_charge_e": 0.434, "B3LYP-D4_bond_length_Å": 0.97}, "ωB97M-V_levels_eV": {"highest filled": -10.62, "lowest empty": 0.563}, "ωB97M-V_dipole_D": 12.21, "ωB97M-V_SMD_solvation_energy_kJ_per_mol": -176.8, "CCSD_T1_diagnostic": 0.0161, "B3LYP-D4_zero_point_energy_kJ_per_mol": 250.1, "symmetry_number": 2, "searched": {"relaxations by the learned potential": 264, "constitutions ranked by DFT": 14, "forms that DFT began to relax": 6}, "other_forms": [{"form": "[Zr(OH)₄(H₂O)]", "spin": "singlet", "shape": "trigonal bipyramidal", "donors": {"OH": 4, "H₂O": 1}, "free_energy_above_it_with_no_outer_waters_kJ_per_mol": {"ωB97M-V": 7.4, "PBE0-D3(BJ)": 0.7, "r²SCAN-D4": 7.3, "LC-ωPBE-D3(BJ)": 3.1}}, {"form": "[Zr(OH)₄(H₂O)₃]", "spin": "singlet", "shape": "capped octahedral", "donors": {"H₂O": 3, "OH": 4}, "free_energy_above_it_with_no_outer_waters_kJ_per_mol": {"ωB97M-V": 27.1, "PBE0-D3(BJ)": 32.0, "r²SCAN-D4": 24.3, "LC-ωPBE-D3(BJ)": 34.2}}], "its_clusters_with_outer_waters": [{"hydrogen_bonds_given_to_the_outer_waters": 7, "hydrogen_bonds_taken_from_them": 5, "ωB97M-V_charge_on_them_e": 0.01, "B3LYP-D4_bonds_to_the_centre_Å": {"OH": [2.018, 2.043, 2.054, 2.1], "H₂O": [2.294, 2.315]}, "ωB97M-V_chemical_potential_less_that_with_no_outer_waters_kJ_per_mol": -18.4}, {"hydrogen_bonds_given_to_the_outer_waters": 7, "hydrogen_bonds_taken_from_them": 4, "ωB97M-V_charge_on_them_e": 0.1, "B3LYP-D4_bonds_to_the_centre_Å": {"OH": [2.018, 2.028, 2.04, 2.074], "H₂O": [2.307, 2.366]}, "ωB97M-V_chemical_potential_less_that_with_no_outer_waters_kJ_per_mol": -4.7}, {"hydrogen_bonds_given_to_the_outer_waters": 8, "hydrogen_bonds_taken_from_them": 7, "ωB97M-V_charge_on_them_e": -0.05, "B3LYP-D4_bonds_to_the_centre_Å": {"OH": [2.003, 2.031, 2.077, 2.115], "H₂O": [2.304, 2.339]}, "ωB97M-V_chemical_potential_less_that_with_no_outer_waters_kJ_per_mol": -9.5}]}, {"species": "CH₂O₂", "spin": "singlet", "the_ligands'_movable_protons_are_on": {"carboxyl O": 1}, "most_positive_proton": {"on": "O", "ωB97M-V_charge_e": 0.425, "B3LYP-D4_bond_length_Å": 0.979}, "ωB97M-V_most_negative_donor's_charge_e": -0.6, "ωB97M-V_levels_eV": {"highest filled": -11.05, "lowest empty": 1.097}, "ωB97M-V_dipole_D": 2.46, "ωB97M-V_SMD_solvation_energy_kJ_per_mol": -24.7, "CCSD_T1_diagnostic": 0.0162, "B3LYP-D4_zero_point_energy_kJ_per_mol": 87.2, "symmetry_number": 1, "searched": {"relaxations by the learned potential": 132, "constitutions ranked by DFT": 1, "forms that DFT began to relax": 2}, "its_clusters_with_outer_waters": [{"hydrogen_bonds_given_to_the_outer_waters": 1, "hydrogen_bonds_taken_from_them": 2, "ωB97M-V_charge_on_them_e": 0.05, "ωB97M-V_chemical_potential_less_that_with_no_outer_waters_kJ_per_mol": 12.0}, {"hydrogen_bonds_given_to_the_outer_waters": 1, "hydrogen_bonds_taken_from_them": 4, "ωB97M-V_charge_on_them_e": -0.02, "ωB97M-V_chemical_potential_less_that_with_no_outer_waters_kJ_per_mol": 14.7}, {"hydrogen_bonds_given_to_the_outer_waters": 1, "hydrogen_bonds_taken_from_them": 2, "ωB97M-V_charge_on_them_e": 0.06, "ωB97M-V_chemical_potential_less_that_with_no_outer_waters_kJ_per_mol": 12.6}]}, {"species": "[Zr(CHO₂)(OH)₃(H₂O)₂]", "spin": "singlet", "coordination_number": 6, "shape": "distorted octahedral", "opposite_each_other": ["H₂O and OH", "H₂O and OH", "OH and carboxyl O of CHO₂"], "bonds_to_the_centre": [{"donor": "carboxyl O of CHO₂", "B3LYP-D4_lengths_Å": [2.191], "ωB97M-V_bond_orders": [0.44]}, {"donor": "OH", "B3LYP-D4_lengths_Å": [1.985, 2.0, 2.003], "ωB97M-V_bond_orders": [0.9, 0.86, 0.86]}, {"donor": "H₂O", "B3LYP-D4_lengths_Å": [2.312, 2.356], "ωB97M-V_bond_orders": [0.31, 0.27]}], "ωB97M-V_charges_e": {"Zr": 1.72, "CHO₂": -0.61, "H₂O, on average": 0.13, "OH, on average": -0.46}, "most_positive_proton": {"on": "O", "ωB97M-V_charge_e": 0.437, "B3LYP-D4_bond_length_Å": 0.971}, "ωB97M-V_levels_eV": {"highest filled": -10.638, "lowest empty": 0.646}, "ωB97M-V_dipole_D": 8.6, "ωB97M-V_SMD_solvation_energy_kJ_per_mol": -146.5, "CCSD_T1_diagnostic": 0.0169, "B3LYP-D4_zero_point_energy_kJ_per_mol": 281.8, "symmetry_number": 1, "searched": {"relaxations by the learned potential": 176, "constitutions ranked by DFT": 22, "forms that DFT began to relax": 9}, "other_forms": [{"form": "[Zr(CHO₂)(OH)₃(H₂O)]", "spin": "singlet", "shape": "octahedral", "donors": {"carboxyl O of CHO₂": 2, "H₂O": 1, "OH": 3}, "free_energy_above_it_with_no_outer_waters_kJ_per_mol": {"ωB97M-V": 10.1, "PBE0-D3(BJ)": 12.7, "r²SCAN-D4": 14.1, "LC-ωPBE-D3(BJ)": 9.4}}, {"form": "[Zr(CHO₂)(OH)₃(H₂O)₃]", "spin": "singlet", "shape": "pentagonal bipyramidal", "donors": {"carboxyl O of CHO₂": 1, "OH": 3, "H₂O": 3}, "free_energy_above_it_with_no_outer_waters_kJ_per_mol": {"ωB97M-V": 30.9, "PBE0-D3(BJ)": 37.1, "r²SCAN-D4": 28.5, "LC-ωPBE-D3(BJ)": 38.4}}], "B3LYP-D4_harmonic_wavenumbers_cm⁻¹": "34 40 71 96 101 120 129 147 159 163 178 188 197 210 226 231 273 284 310 328 337 356 379 397 516 552 572 585 611 750 935 1068 1362 1399 1567 1570 1614 3027 3140 3750 3798 3824 3829 3836 3851", "B3LYP-D4_atoms_Å": "Zr 0.000 0.000 0.000; O -0.159 2.174 0.215; C -0.980 3.122 -0.034; O -2.073 2.993 -0.616; H -0.664 4.131 0.307; O -1.654 0.095 1.675; O -0.447 -1.909 -0.309; O 1.281 -0.187 1.525; O -1.922 0.424 -1.213; O 1.210 0.275 -1.572; H -2.419 0.671 1.515; H -1.333 0.322 2.563; H -1.203 -2.426 -0.614; H 1.705 0.499 2.058; H -2.703 -0.124 -1.036; H -2.186 1.379 -1.071; H 1.725 1.071 -1.766", "forms_compared_with_outer_waters": {"about": "Each is from its own search, and as DFT left it. Their free energies are by ωB97M-V and the learned potential's vibrations, and are unsure by about 10 kJ/mol. ", "forms": [{"form": "[Zr(CHO₂)(OH)₃(H₂O)₂]", "spin": "singlet", "shape": "octahedral", "donors": {"carboxyl O of CHO₂": 1, "H₂O": 2, "OH": 3}, "free_energy_kJ_per_mol": 0}, {"form": "[Zr(CHO₂)(OH)₃(H₂O)₃]", "spin": "singlet", "shape": "pentagonal bipyramidal", "donors": {"carboxyl O of CHO₂": 1, "H₂O": 3, "OH": 3}, "free_energy_kJ_per_mol": 18}]}, "its_clusters_with_outer_waters": [{"hydrogen_bonds_given_to_the_outer_waters": 6, "hydrogen_bonds_taken_from_them": 6, "ωB97M-V_charge_on_them_e": 0.05, "B3LYP-D4_bonds_to_the_centre_Å": {"carboxyl O of CHO₂": [2.211], "OH": [1.965, 2.002, 2.063], "H₂O": [2.259, 2.329]}, "ωB97M-V_chemical_potential_less_that_with_no_outer_waters_kJ_per_mol": -0.8}], "the_first_cluster's_B3LYP-D4_atoms_Å": "Zr 0.000 0.000 0.000; O -0.251 2.158 -0.412; C -1.145 2.986 -0.765; O -2.334 2.692 -1.032; H -0.830 4.047 -0.839; O -1.442 0.434 1.683; O -0.486 -1.973 0.356; O 1.480 0.294 1.315; O -2.008 0.019 -1.180; O 1.050 -0.332 -1.628; H -2.348 0.825 1.592; H -1.319 0.061 2.603; H -0.249 -2.656 -0.310; H 1.424 0.646 2.229; H -2.670 -0.581 -0.760; H -2.374 0.938 -1.193; H 0.965 -0.919 -2.415; O -2.075 -1.386 -3.669; H -2.032 -0.787 -2.895; H -2.414 -2.223 -3.285; O -2.791 -3.676 -2.193; H -3.092 -3.228 -1.365; H -3.431 -4.381 -2.370; O -3.143 -2.126 0.024; H -3.692 -2.190 0.819; H -2.194 -2.156 0.326; O -3.789 1.699 1.235; H -4.506 1.118 0.936; H -3.451 2.118 0.418; O 0.604 -2.132 -3.675; H 0.506 -2.871 -3.036; H -0.329 -1.839 -3.807; O 3.499 -0.786 4.542; H 3.351 -1.374 5.299; H 3.251 -1.323 3.743; O 1.445 0.930 4.052; H 2.223 0.389 4.345; H 1.542 1.798 4.471; O -4.057 4.708 -1.817; H -3.443 3.996 -1.523; H -4.753 4.722 -1.143; O -0.862 -0.603 4.054; H -0.047 -0.064 4.176; H -0.541 -1.474 3.722; O 2.675 -2.024 2.256; H 1.855 -2.500 2.512; H 2.322 -1.211 1.819; O 0.059 -2.888 2.794; H -0.304 -3.776 2.926; H -0.198 -2.614 1.866; O -0.109 -3.920 -1.637; H 0.194 -4.815 -1.423; H -1.069 -4.003 -1.854"}], "run_times": ["a search by a learned potential (OrbMol-v2, with a cheap continuum), with single points by B3LYP-D4 in C-PCM water in PySCF, 3 runs (3 to 21 atoms): 18 to 189 s each on 8 vCPUs (AMD EPYC).", "relaxation of the likeliest forms by B3LYP-D4 in C-PCM water, in PySCF, 2 runs (18 to 23 atoms): 296 to 708 s each on 8 vCPUs (Intel Xeon).", "a search by a learned potential (OrbMol-v2, with a cheap continuum), with single points and forces by B3LYP-D4 in C-PCM water in PySCF, 2 runs (21 to 23 atoms): 198 to 859 s each on 8 vCPUs (Intel Xeon).", "relaxation of the likeliest forms by B3LYP-D4 in C-PCM water, in PySCF, 2 runs (3 to 5 atoms): 17 to 30 s each on 4 vCPUs (AMD EPYC).", "vibrations by B3LYP-D4 in C-PCM water, in PySCF, 3 runs (3 to 12 atoms): 5 to 289 s each on 4 vCPUs (AMD EPYC).", "def2-TZVPD single points in PySCF, in four functionals in SMD water, and in ωB97M-V also in C-PCM and a vacuum, 11 runs (3 to 20 atoms): 11 to 492 s each on 4 vCPUs (AMD EPYC).", "vibrations by B3LYP-D4 in C-PCM water, in PySCF, 5 runs (14 to 20 atoms): 212 to 546 s each on 16 vCPUs (AMD EPYC).", "a search for forms with more bound waters by a learned potential (OrbMol-v2, with a cheap continuum), with single points by B3LYP-D4 in C-PCM water in PySCF, 2 runs (21 to 23 atoms): 81 to 118 s each on 8 vCPUs (Intel Xeon).", "a search of outer waters by a learned potential (OrbMol-v2, with a cheap continuum), 8 runs (41 to 56 atoms): 620 to 1,333 s each on 32 vCPUs (AMD EPYC, Intel Xeon).", "relaxation with outer waters by B3LYP-D4 in C-PCM water, in PySCF, 13 runs (41 to 56 atoms): 276 to 1,517 s each on 16 vCPUs (AMD EPYC, Intel Xeon).", "a search of outer waters by a learned potential (OrbMol-v2, with a cheap continuum), with a closed-shell stand-in for the centre, 5 runs (51 to 56 atoms): 748 to 1,561 s each on 32 vCPUs (AMD EPYC, Intel Xeon).", "vibrations with outer waters by B3LYP-D4 in C-PCM water, in PySCF, 11 runs (41 to 53 atoms): 735 to 2,091 s each on 32 vCPUs (AMD EPYC, Intel Xeon).", "def2-TZVPD single points in PySCF, in three functionals in SMD water, 4 runs (51 to 53 atoms): 867 to 1,543 s each on 16 vCPUs (AMD EPYC, Intel Xeon).", "def2-TZVPD single points in PySCF, in three functionals in SMD water, 3 runs (41 atoms): 906 to 954 s each on 8 vCPUs (AMD EPYC).", "def2-TZVPD single points in PySCF, in three functionals in SMD water (56 atoms): 831 s on 32 vCPUs (Intel Xeon)."]}